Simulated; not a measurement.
{"formula": "Rb4KCd3F12", "space_group": "Im-3m", "property": "Bader charges", "method": {"name": "r²SCAN, with Bader's analysis of the density", "program": "our DFT code", "known_error": "In our tests on over 100 crystals, our DFT code's and VASP's mean charges of an element differed by 0.01 e in the median, and by about 0.3 e at most, in perchlorates, where our DFT code's match a calculation with all the electrons."}, "notes": ["A Bader charge is not an oxidation state: in a salt it's usually smaller, and in an alloy it also counts how the atoms share the space.", "Our own script averages the atoms' charges, and gives any maximum of the density on a bond between two like atoms of a non-metal or metalloid to those atoms.", "Electrons between the atoms, as in an electride, count as an atom's unless the density has a maximum there.", "The remaining notes are on the crystal's structure and ground state.", "Without a U, r²SCAN can turn an insulating oxide or halide with moments into a metal.", "r²SCAN can give a metal moments that are too large, or that the real one lacks, and can choose the wrong order."], "caution": "The crystal's structure or ground state is in some doubt; see the notes after the results.", "structure": {"cell": {"a": 8.975}, "sites": [["Rb", "8c", 0.25, 0.25, 0.25], ["K", "2a", 0, 0, 0], ["Cd", "6b", 0, 0.5, 0.5], ["F", "12d", 0.25, 0, 0.5], ["F", "12e", 0.2692, 0, 0]], "relaxed_in": "r²SCAN", "starting_structure": "a calculated one from the Alexandria database"}, "values": {"mean_charges_e": {"Rb": 0.92, "K": 0.88, "Cd": 1.54, "F": -0.76}, "mean_basin_volumes_Å3": {"Rb": 27.0, "K": 16.2, "Cd": 13.4, "F": 16.4}}, "ground_state": {"method": "r²SCAN", "program": "our DFT code", "energy_above_hull_meV_per_atom": 16, "magnetic_order": "ferromagnetic", "kind_of_order_is_decided_in_this_method": false}, "notes_on_the_results": {"notes": ["The remaining notes are on the crystal's structure and ground state.", "The ground state's Fermi level lies about 0.2 eV below a gap of about 4.8 eV, with 1 hole between them for every 20 atoms. A functional without exact exchange, or a high symmetry, can spread out a carrier that the real crystal traps."]}, "run_times": {"this_property": ["Our DFT code, r²SCAN single point with Bader charges (20 atoms, 7×7×7 k-mesh, spin-polarised): 34 s on 16 vCPUs (Intel Xeon)."]}}